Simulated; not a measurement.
{"material": "amorphous SiO₂/largely crystalline HfO₂ with an oxide layer of 75% Lu and 25% Ti", "family": "dipole layers between amorphous silica and largely crystalline hafnia", "design": {"dopant": "Lu", "codopant": "Ti", "share": 25}, "added_cations_1e14_per_cm2": {"Lu": 5.44, "Ti": 1.81}, "method": "Learned potentials made this structure. NEP89 quenched the two films, and PET-MAD relaxed them, and then, with every mass set to 25 u, melted the middle of the stack at 5000 K, held it at 3200 K for 4.5 ps, cooled it to 1400 K in 9 ps and then to 100 K, and relaxed it. r²SCAN at 500 eV (PAW, Γ point, dipole correction) then relaxed it for up to 12 steps, towards 0.12 eV/Å. Atoms tagged 0 stayed where the potentials put them, and those tagged 2 moved as one body. The undoped stacks' and crystalline oxides' values were calculated beforehand in the DFT code, with the same PAW files. A threshold shift is the vacuum step of a blank, which is the same stack with a layer of HfO₂, less this stack's.", "check_against_measurements": "This method missed its check: for six elements, differences between mean shifts were 0.32 V off, where 0.25 was allowed and predicting no change gives 0.44. That supports a large change's direction, and not its size. The other quantities are unchecked. No measured shift was compared for Lu. Measured with Ti alone, in other stacks: about +0.25 V for 1 nm of its oxide (Maeng et al., Applied Physics Letters 96, 082905, 2010).", "limits": "There is no silicon channel, gate metal or fixed charge, and the layer was put at the interface by hand. The potentials have no explicit long-range electrostatics. PET-MAD's energies favour large dipoles more than r²SCAN's do, so it probably exaggerates differences between layers. The slab's free faces can set its gap. The melt's height is fixed by an assumed volume for each oxide, which the added thickness mostly repeats.", "note": "This is one small glass. Its step scatters from glass to glass by 0.6 to 1.2 V, depending on the layer, so only the mean of many is a prediction. A state's shares are as the DFT code divides it among the atoms, and another division would give other shares.", "zero_of_the_shifts": "The blank only adds HfO₂ to HfO₂, which should shift nothing, yet its vacuum step lies 0.26 ± 0.05 V from that of the stack with no layer, for an unknown cause. So the zero of these shifts is unsure by about that much, and those from the blank were mostly more negative than the measured ones. This layer's mean shift is negative from the blank and positive from the stack with no layer, so the calculation doesn't show which way it moves a threshold.", "threshold_shift_of_all_cells_V": {"mean": -0.221, "standard_error": 0.071, "cells": 128, "mean_from_the_stack_with_no_layer": 0.044}, "r2SCAN": {"vacuum_step_hafnia_less_silica_eV": -2.367, "slab_gap_eV": 2.272, "highest_filled_state_shares": {"O": 0.93, "Si": 0.03, "Hf": 0.0, "Lu": 0.04, "Ti": 0.0}, "lowest_empty_state_shares": {"O": 0.2, "Si": 0.0, "Hf": 0.02, "Lu": 0.01, "Ti": 0.76}, "threshold_shift_V": 0.69, "largest_force_left_eV_per_angstrom": 0.047, "dopants": {"Lu": {"effective_coordination_number": 5.47, "oxygen_bond_angstrom": 2.23, "share_of_its_oxygens_on_Si": 0.54, "share_of_its_oxygens_on_Hf": 0.64}, "Ti": {"effective_coordination_number": 3.9, "oxygen_bond_angstrom": 1.842, "share_of_its_oxygens_on_Si": 0.29, "share_of_its_oxygens_on_Hf": 0.57}}, "Si_O_Si_bridges": 39, "oxygens_on_one_Si": 18, "O_O_bonds": 0}, "structure_from_the_learned_potentials": {"cell_angstrom": [10.5, 10.5, 29.0], "elements": "O O O O Si O O Si Si Si O O Si O O O O Si Si O O O O O Si Si O Si O O O O O Si Si Si O Si Si Si Si O O O O O O Si O O O O O O O O O O Si Si Si O O Si O O Si O O O Si O O O Hf O O Hf O O O Hf O O Hf O Hf Hf O O O O Hf Hf Hf O O O Hf Hf O O O O O O O Hf Hf Hf Hf O O Hf Hf O O O O Hf O O Hf Hf O Hf O Hf O O O Hf O O O O O O Hf O O O O O O O O Lu O Ti O Lu Lu Lu O Lu O O O O Ti Lu O O O", "tags": "010010111110011101101110100110101000000001110010011010100001000001101110212112121222212221121112211222222211111112221111121121121212121222221211111111111111111111111", "positions_angstrom": [[6.782, 2.084, 7.463], [0.305, 2.302, 14.862], [2.41, 1.189, 8.261], [6.141, 0.869, 5.224], [5.292, 6.967, 10.973], [6.708, 7.78, 6.492], [0.888, 8.933, 17.617], [9.639, 10.052, 11.457], [10.013, 5.097, 9.724], [5.529, 6.913, 14.046], [7.117, 4.71, 18.782], [4.824, 8.987, 5.345], [7.979, 6.825, 6.91], [8.717, 0.04, 12.731], [4.981, 5.626, 10.088], [9.008, 8.724, 10.723], [10.348, 5.186, 8.145], [2.87, 2.045, 9.544], [8.252, 7.558, 9.864], [9.706, 1.882, 7.866], [1.436, 2.338, 10.164], [5.713, 6.503, 12.504], [8.966, 6.164, 10.311], [5.014, 4.557, 7.661], [8.352, 0.288, 14.304], [10.426, 5.354, 6.53], [1.465, 5.712, 6.078], [0.547, 3.399, 10.933], [2.06, 9.275, 9.341], [2.702, 5.34, 8.356], [0.915, 4.986, 10.621], [10.083, 3.88, 5.974], [9.569, 3.577, 10.229], [9.359, 0.531, 8.7], [7.016, 2.098, 5.85], [4.957, 0.007, 5.952], [5.346, 5.989, 5.402], [6.513, 0.741, 8.32], [1.21, 9.049, 7.984], [5.143, 7.518, 6.012], [9.977, 2.309, 6.319], [6.671, 7.563, 10.263], [0.643, 9.899, 12.092], [7.516, 1.941, 17.871], [9.336, 6.486, 6.035], [7.905, 10.429, 8.339], [3.658, 1.014, 10.568], [2.366, 6.455, 7.229], [0.948, 1.643, 5.984], [7.114, 9.732, 14.676], [6.146, 1.14, 9.842], [7.331, 5.355, 7.099], [4.307, 6.08, 14.852], [8.602, 1.874, 5.51], [3.784, 3.362, 9.506], [1.222, 7.476, 7.774], [6.362, 3.542, 5.45], [3.753, 7.246, 6.875], [2.174, 0.802, 6.665], [0.766, 7.98, 16.254], [5.979, 4.816, 6.38], [10.334, 9.829, 8.259], [5.356, 10.391, 7.549], [4.13, 4.898, 8.977], [1.809, 9.721, 6.636], [9.7, 7.509, 15.925], [5.233, 0.883, 11.14], [3.577, 0.885, 5.844], [9.526, 0.715, 10.311], [5.181, 9.874, 11.739], [0.203, 3.546, 13.84], [8.545, 7.534, 8.23], [7.484, 5.578, 21.95], [4.392, 4.71, 18.835], [2.232, 6.697, 22.247], [3.824, 9.666, 17.78], [2.303, 6.894, 20.104], [9.234, 1.445, 22.248], [9.403, 9.393, 19.659], [7.481, 8.104, 21.758], [0.422, 6.392, 18.4], [3.982, 4.113, 23.347], [3.974, 2.857, 21.763], [5.732, 8.07, 23.709], [2.231, 1.448, 22.248], [3.84, 7.083, 18.112], [5.734, 6.696, 22.241], [3.981, 9.362, 23.344], [2.234, 5.263, 23.776], [9.468, 4.001, 19.485], [5.762, 7.638, 16.735], [0.479, 8.103, 21.76], [7.644, 8.58, 19.601], [5.072, 0.039, 13.735], [5.766, 6.155, 18.282], [5.735, 5.262, 23.77], [0.48, 2.854, 21.765], [7.43, 9.659, 17.676], [2.354, 5.671, 18.336], [5.733, 1.446, 22.246], [9.233, 2.818, 23.718], [2.23, 8.07, 23.716], [5.732, 0.01, 23.773], [2.233, 0.012, 23.774], [3.982, 0.331, 21.954], [7.482, 2.854, 21.762], [3.762, 1.839, 17.974], [3.967, 8.506, 19.635], [9.069, 5.576, 18.384], [7.61, 2.871, 19.591], [2.071, 0.285, 18.172], [3.146, 0.026, 13.458], [9.146, 6.904, 20.139], [0.482, 9.359, 23.345], [7.483, 9.358, 23.343], [9.233, 0.008, 23.775], [0.774, 2.939, 12.456], [2.236, 1.551, 20.051], [1.581, 8.788, 15.115], [0.445, 8.132, 19.632], [2.138, 9.451, 19.763], [7.483, 0.329, 21.956], [0.409, 2.614, 19.681], [3.805, 2.999, 19.649], [9.231, 8.067, 23.713], [7.554, 8.391, 16.198], [7.761, 7.129, 18.011], [7.484, 4.112, 23.343], [5.688, 2.025, 19.945], [9.231, 5.261, 23.772], [3.39, 3.25, 14.565], [0.483, 4.11, 23.349], [0.433, 1.55, 17.99], [5.731, 2.821, 23.714], [2.234, 0.847, 16.108], [0.483, 0.327, 21.955], [0.484, 5.576, 21.956], [2.231, 2.821, 23.72], [9.234, 6.695, 22.243], [3.974, 8.106, 21.76], [9.166, 1.645, 20.199], [3.981, 5.58, 21.955], [9.61, 10.381, 15.276], [1.939, 4.026, 19.457], [4.943, 1.014, 15.695], [2.77, 4.209, 16.791], [5.743, 9.594, 19.678], [5.782, 0.551, 17.983], [9.111, 4.512, 16.64], [2.801, 4.85, 15.112], [4.911, 8.43, 14.266], [8.944, 5.652, 14.907], [2.805, 9.469, 11.22], [1.118, 0.205, 14.197], [7.065, 6.719, 14.718], [3.702, 8.133, 16.109], [5.748, 7.052, 20.011], [1.909, 6.725, 16.4], [7.907, 1.736, 14.793], [5.516, 1.648, 12.528], [3.512, 2.092, 16.036], [9.22, 2.072, 16.384], [3.921, 7.748, 11.024], [1.076, 4.851, 14.406], [9.259, 4.184, 13.59]]}, "structure_after_r2SCAN": {"cell_angstrom": [10.5, 10.5, 29.0], "elements": "O O O O Si O O Si Si Si O O Si O O O O Si Si O O O O O Si Si O Si O O O O O Si Si Si O Si Si Si Si O O O O O O Si O O O O O O O O O O Si Si Si O O Si O O Si O O O Si O O O Hf O O Hf O O O Hf O O Hf O Hf Hf O O O O Hf Hf Hf O O O Hf Hf O O O O O O O Hf Hf Hf Hf O O Hf Hf O O O O Hf O O Hf Hf O Hf O Hf O O O Hf O O O O O O Hf O O O O O O O O Lu O Ti O Lu Lu Lu O Lu O O O O Ti Lu O O O", "tags": "010010111110011101101110100110101000000001110010011010100001000001101110212112121222212221121112211222222211111112221111121121121212121222221211111111111111111111111", "positions_angstrom": [[6.782, 2.084, 7.463], [0.049, 2.352, 14.812], [2.41, 1.189, 8.261], [6.141, 0.869, 5.224], [5.246, 6.984, 10.911], [6.708, 7.78, 6.492], [0.532, 8.925, 17.444], [9.585, 10.022, 11.404], [9.935, 5.075, 9.7], [5.276, 6.903, 13.952], [6.752, 4.696, 18.573], [4.824, 8.987, 5.345], [7.979, 6.825, 6.91], [8.654, 0.002, 12.667], [4.996, 5.615, 10.073], [8.968, 8.688, 10.705], [10.348, 5.186, 8.145], [2.845, 2.065, 9.53], [8.202, 7.544, 9.837], [9.706, 1.882, 7.866], [1.408, 2.356, 10.134], [5.624, 6.511, 12.442], [8.878, 6.133, 10.291], [5.014, 4.557, 7.661], [8.161, 0.245, 14.196], [10.426, 5.354, 6.53], [1.465, 5.712, 6.078], [0.421, 3.338, 10.873], [2.059, 9.286, 9.327], [2.702, 5.34, 8.356], [0.788, 4.943, 10.672], [10.083, 3.88, 5.974], [9.476, 3.539, 10.122], [9.359, 0.531, 8.7], [7.016, 2.098, 5.85], [4.957, 0.007, 5.952], [5.346, 5.989, 5.402], [6.513, 0.741, 8.32], [1.21, 9.049, 7.984], [5.143, 7.518, 6.012], [9.977, 2.309, 6.319], [6.62, 7.598, 10.223], [0.577, 9.853, 12.03], [7.15, 1.94, 17.693], [9.336, 6.486, 6.035], [7.905, 10.429, 8.339], [3.61, 1.021, 10.548], [2.366, 6.455, 7.229], [0.948, 1.643, 5.984], [6.919, 9.678, 14.509], [6.123, 1.129, 9.84], [7.331, 5.355, 7.099], [4.031, 6.054, 14.681], [8.602, 1.874, 5.51], [3.774, 3.368, 9.513], [1.222, 7.476, 7.774], [6.362, 3.542, 5.45], [3.753, 7.246, 6.875], [2.174, 0.802, 6.665], [0.432, 7.994, 16.069], [5.979, 4.816, 6.38], [10.334, 9.829, 8.259], [5.356, 10.391, 7.549], [4.13, 4.898, 8.977], [1.809, 9.721, 6.636], [9.371, 7.519, 15.752], [5.175, 0.891, 11.112], [3.577, 0.885, 5.844], [9.504, 0.72, 10.305], [5.1, 9.879, 11.716], [-0.055, 3.516, 13.71], [8.545, 7.534, 8.23], [7.089, 5.554, 21.753], [4.014, 4.709, 18.676], [1.837, 6.673, 22.05], [3.459, 9.652, 17.627], [1.924, 6.861, 19.907], [8.839, 1.421, 22.051], [9.024, 9.353, 19.489], [7.087, 8.08, 21.561], [0.049, 6.37, 18.212], [3.587, 4.089, 23.15], [3.579, 2.832, 21.566], [5.337, 8.045, 23.512], [1.837, 1.424, 22.051], [3.466, 7.067, 17.913], [5.339, 6.671, 22.044], [3.586, 9.338, 23.147], [1.84, 5.239, 23.579], [9.094, 3.974, 19.269], [5.401, 7.665, 16.611], [0.084, 8.079, 21.563], [7.261, 8.549, 19.424], [4.935, 0.066, 13.694], [5.393, 6.136, 18.088], [5.34, 5.237, 23.573], [0.085, 2.83, 21.568], [7.06, 9.643, 17.539], [1.984, 5.66, 18.108], [5.338, 1.422, 22.049], [8.838, 2.794, 23.521], [1.835, 8.046, 23.519], [5.337, -0.014, 23.576], [1.838, -0.012, 23.577], [3.587, 0.307, 21.757], [7.087, 2.829, 21.565], [3.399, 1.832, 17.823], [3.586, 8.475, 19.444], [8.703, 5.554, 18.18], [7.231, 2.87, 19.397], [1.707, 0.272, 18.007], [2.995, 0.032, 13.444], [8.763, 6.864, 19.952], [0.087, 9.335, 23.148], [7.088, 9.334, 23.146], [8.838, -0.016, 23.578], [0.517, 2.783, 12.386], [1.849, 1.532, 19.871], [1.27, 8.808, 14.951], [0.069, 8.108, 19.435], [1.759, 9.427, 19.598], [7.088, 0.305, 21.759], [0.027, 2.593, 19.487], [3.415, 3.004, 19.463], [8.837, 8.043, 23.516], [7.228, 8.358, 16.077], [7.406, 7.108, 17.838], [7.089, 4.088, 23.146], [5.309, 2.009, 19.761], [8.837, 5.237, 23.575], [3.145, 3.176, 14.379], [0.088, 4.086, 23.152], [0.071, 1.527, 17.806], [5.336, 2.797, 23.517], [1.958, 0.828, 15.967], [0.088, 0.303, 21.758], [0.09, 5.552, 21.759], [1.836, 2.796, 23.523], [8.84, 6.671, 22.046], [3.579, 8.082, 21.563], [8.781, 1.632, 20.007], [3.587, 5.556, 21.758], [9.391, 10.425, 15.218], [1.55, 3.993, 19.205], [4.704, 1.003, 15.646], [2.49, 4.205, 16.573], [5.354, 9.561, 19.534], [5.417, 0.541, 17.854], [8.783, 4.512, 16.43], [2.566, 4.791, 14.879], [4.672, 8.42, 14.16], [8.665, 5.658, 14.687], [2.764, 9.462, 11.21], [0.893, 0.26, 14.066], [6.764, 6.683, 14.695], [3.347, 8.16, 15.923], [5.369, 7.015, 19.825], [1.55, 6.733, 16.218], [7.626, 1.682, 14.627], [5.404, 1.658, 12.509], [3.232, 2.069, 15.888], [8.893, 2.095, 16.243], [3.856, 7.724, 10.953], [0.85, 4.833, 14.174], [9.006, 4.142, 13.422]]}, "run_times": ["melt and quench of 2 cells with the learned potential PET-MAD, 64 runs (165 atoms): 2,186 to 5,502 s each on 4 vCPUs (AMD EPYC, Intel Xeon).", "r²SCAN relaxation, 128 runs (165 atoms): 105 to 862 s each on 16 vCPUs (AMD EPYC, Intel Xeon).", "HSE06 single point, 4 runs (165 atoms): 472 to 562 s each on 16 vCPUs (AMD EPYC)."]}